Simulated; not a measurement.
{"formula": "ZnSe2O5", "space_group": "Pbcn", "property": "point defect", "of": {"defect": "interstitial H"}, "method": {"name": "HSE06 supercell at one k-point, with the atoms held where r²SCAN left them after a search in PBEsol, and corrected for its size", "program": "VASP 6.6.1, with our DFT code for the band gap and the permittivities, and pydefect 0.10.1 for the correction"}, "notes": ["Charges from +1 to −1 were calculated, in a supercell of 128 atoms whose images lie 12.5 Å apart. There, at one mean-value k-point, away from Γ, VASP relaxed eleven defect structures with PBEsol, and then, with r²SCAN, the best at each charge that the defect held. A relaxation stops, often at its first step in the second functional, once it is predicted to gain under 4 meV more in the first or 8 meV in the second, and that gain is counted. One that runs out of steps may have up to 50 meV left. The size correction (after Kumagai and Oba) uses a static permittivity of 9.5 to 15.0 by axis.", "Only its likeliest places were calculated, so a lower one may have been missed. Only the nearest neighbours are listed, so longer bonds may be left out.", "The remaining notes are on the crystal's structure and ground state.", "The gap in r²SCAN is typically 20 to 30% too narrow, by our tests."], "caution": "Some of these results are doubtful; see the notes after them.", "structure": {"cell": {"a": 6.801, "b": 10.436, "c": 6.055}, "sites": [["Zn", "4c", 0, 0.0597, 0.25], ["Se", "8d", 0.1319, 0.3453, 0.0296], ["O", "4c", 0, 0.4309, 0.25], ["O", "8d", 0.1579, 0.0668, 0.5448], ["O", "8d", 0.1951, 0.2097, 0.1569]], "relaxed_in": "r²SCAN", "starting_structure": "a calculated one from the Materials Project"}, "values": {"host_band_gap_eV": 4.41, "stable_charges": [1, -1], "transition_levels": [{"charges": "+1/-1", "above_valence_band_eV": 2.76, "below_conduction_band_eV": 1.64}]}, "ground_state": {"method": "r²SCAN", "program": "our DFT code", "energy_above_hull_meV_per_atom": 0, "magnetic_order": "none"}, "notes_on_the_results": {"notes": ["VASP then ran HSE06 on four of the defect's structures and on the perfect cell, with the atoms held. Those are the states that were stable in r²SCAN or might become so, and the hybrid hasn't tested any other charge. The valence-band top is the perfect cell's highest level, moved by r²SCAN's step from its k-point to the true top, and the gap of 4.4 eV is HSE06's by our DFT code.", "As the Fermi level rises through the gap, the defect's charge goes from +1 to −1. (+1/−1) lies 2.76 eV above the valence-band top and 1.64 eV below the conduction-band bottom. It takes more than one electron at once (negative U), and there the charge 0 lies 0.23 eV higher.", "Counting from the valence-band top, the study from r²SCAN's energies, in the same gap, has (+1/−1) at 2.68 eV.", "At a charge of +1, it has 1 O at 0.97 Å. At a charge of −1, it has 1 O at 0.96 Å.", "At a charge of −1, HSE06 leaves a force of 1.1 eV/Å, net of any in the perfect cell, on an atom, so that state might gain up to some tenths of an eV by relaxing.", "In r²SCAN the lowest state at a charge of −1 came from the proton's own structure, and lies 0.32 eV below the best from the other starting structures. From +1 to that state the H stays bonded to O, and one Se–O bond lengthens from 1.83 to 2.77 Å.", "HSE06 often makes so wide a gap too narrow, by a few tenths of an eV or, in the widest, by over 2 eV, so levels may lie further from one edge or both than is given, and one just inside the true gap may be missed."], "on_the_method": {"known_error": "This sort of defect wasn't checked systematically, but donors' levels deeper than 0.1 eV were 0.3 eV from measured ones on average, and anion vacancies' 0.5 eV."}}, "run_times": {"this_property": ["Our DFT code, r²SCAN single point (32 atoms, 24 k-points): 18 s on 4 vCPUs (AMD EPYC).", "Our DFT code, HSE06 single point with band energies (32 atoms, 18 k-points, bands at 1 k-point): 2.3 min on 16 vCPUs (AMD EPYC).", "Our DFT code, r²SCAN single point with band energies (32 atoms, 75 k-points, bands at 4 k-points): 12 s on 16 vCPUs (AMD EPYC).", "Our DFT code, r²SCAN DFPT Γ-point phonons, permittivity and Born charges with their ground state (32 atoms, 24 k-points, further k-points of its own for the field's response): 1.7 min on 16 vCPUs (AMD EPYC).", "pydefect, finite-size charge corrections, 15 runs: 2 to 3 s each on 4 vCPUs (AMD EPYC), summing to 43 s.", "Its runs, timed or not, include those on the perfect crystal, and the semilocal search for the defect's structures."]}}